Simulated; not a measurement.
{"formula": "BiCu3O2(SeO3)2Br", "space_group": "Pmmn", "property": "relaxed structure and formation energy", "method": {"name": "r²SCAN+rVV10", "program": "dft", "known_error": "On layered crystals in our tests, it missed measured formation enthalpies by 0.08 eV per atom and volumes by 1.9% on average. Its competing phases and elements may have used any of our builds. Put on one zero, their energies agreed within 0.13 meV per atom in nine of ten, but about one magnetic run in fifty ended in another state."}, "notes": ["A learned potential took the relaxation's first steps, and DFT finished it. No distortion of lower symmetry was looked for, except any that an order of spins or orbitals brings, so the crystal may be unstable against one.", "The values with spin–orbit coupling rest on a further run, with no atom moved and the spins started along c. All the others leave it out. In our tests on four compounds of Pb, formation energies lay 0.12 eV per atom below measured enthalpies on average without the coupling, and 0.03 below with it.", "The hull is built from a list of measured and predicted phases of these elements, in the same method. Most of those were relaxed by a learned potential and then loosely by DFT, which in a few left the potential's cell as it was.", "In our tests the cohesive energies of 22 transition metals missed by 0.4 eV per atom on average, and a compound carries its elements' errors in proportion.", "Without spin–orbit coupling, which lowers free atoms of Tl, Pb, Bi and Po, the cohesive energy is too high.", "A label such as Cu1 counts that element's sites, in the structure's order.", "Our list of phases has no other structure of this formula, so none was compared.", "r²SCAN binds monovalent Cu in oxides too weakly against divalent Cu and the metal, by about 0.1 eV for each Cu atom in our test against measurement. So it makes Cu₂O unstable against CuO and Cu, though the real one is stable.", "Without a U, the gap in r²SCAN+rVV10 of a compound with moments on an open d shell can be several times too narrow.", "r²SCAN+rVV10 can choose the wrong magnetic order, or give one to a crystal that really has none."], "caution": "Some of these results are doubtful; see the notes after them.", "values": {"formation_energy_eV_per_atom": -0.947, "energy_above_hull_meV_per_atom": 0, "cohesive_energy_eV_per_atom": 3.92, "band_gap_eV": 0.91, "gap_is_direct": false, "least_direct_gap_eV": 1.03, "density_g_per_cm3": 5.77, "volume_Å3_per_atom": 14.68, "magnetic_order": "ferromagnetic", "kind_of_order_is_decided_in_this_method": false, "net_moment_μB_per_formula_unit": 3.0, "formation_energy_with_spin_orbit_eV_per_atom": -0.913, "band_gap_with_spin_orbit_eV": 0.87, "dimensions_of_bonding": 2, "is_polar": false, "nearest_neighbours_Å": {"Se–O": 1.69, "Cu–O": 1.92, "Bi–O": 2.27, "Cu–Br": 3.09}, "neighbours": {"Bi": "8 O (2 at 2.27, 4 at 2.44 and 2 at 2.77 Å)", "Cu1 and Cu2": "4 O at 1.92 to 1.97 Å and 2 Br at 3.09 to 3.18 Å [CuO₄Br₂ octahedron, uneven bonds, angles 81 to 97°]", "Se": "3 O (1 at 1.69 and 2 at 1.72 Å) [SeO₃ trigonal pyramid]", "Br": "6 Cu (4 at 3.09 and 2 at 3.18 Å)", "O1": "3 Cu (2 at 1.92 and 1 at 1.94 Å) and 1 Bi at 2.27 Å", "O2": "1 Se at 1.69 Å, 1 Cu at 1.96 Å (Se–O–Cu 126°) and 1 Bi at 2.77 Å", "O3": "1 Se at 1.72 Å, 1 Cu at 1.97 Å (Se–O–Cu 126°) and 1 Bi at 2.44 Å"}, "shortest_distances_of_other_pairs_Å": {"Cu–Cu": 3.16, "Cu–Se": 3.25, "Bi–Cu": 3.27}, "lowest_mixture_of_other_formulas": [{"formula": "CuSeO3", "space_group": "Pbca", "share_of_atoms": 0.667, "formation_energy_eV_per_atom": -0.832, "structure_is_from": "the Materials Project"}, {"formula": "BiOBr", "space_group": "P4/nmm", "share_of_atoms": 0.2, "formation_energy_eV_per_atom": -1.293, "structure_is_from": "the Materials Project"}, {"formula": "CuO", "space_group": "C2/c", "share_of_atoms": 0.133, "formation_energy_eV_per_atom": -0.803, "structure_is_from": "the Materials Project"}], "energy_above_that_mixture_meV_per_atom": -27}, "structure": {"origin_choice": 2, "cell": {"a": 6.318, "b": 9.654, "c": 7.22}, "sites": [["Bi", "2a", 0.25, 0.25, 0.2469], ["Cu", "2a", 0.25, 0.25, 0.7934], ["Cu", "4c", 0, 0, 0], ["Se", "4e", 0.25, 0.5562, 0.6071], ["Br", "2b", 0.25, 0.75, 0.1542], ["O", "4e", 0.25, 0.1135, 0.9907], ["O", "4e", 0.25, 0.1181, 0.5878], ["O", "8g", 0.0396, 0.5828, 0.7532]], "relaxed_in": "r²SCAN+rVV10", "before_relaxation": {"source": "a measured one from the Crystallography Open Database", "space_group": "Pmmn", "origin_choice": 2, "cell": {"a": 6.39, "b": 9.694, "c": 7.287}, "sites": [["Bi", "2a", 0.25, 0.25, 0.2401], ["Cu", "2a", 0.25, 0.25, 0.7925], ["Cu", "4c", 0, 0, 0], ["Se", "4e", 0.25, 0.5565, 0.6116], ["Br", "2b", 0.25, 0.75, 0.1579], ["O", "4e", 0.25, 0.1138, 0.9916], ["O", "4e", 0.25, 0.1159, 0.5897], ["O", "8g", 0.041, 0.5836, 0.7558]]}}, "measured": ["Measured at an unlisted temperature: a = 6.390 Å, b = 9.694 Å and c = 7.287 Å (Millet et al., Journal of Materials Chemistry, 2001; COD 7204041). The relaxed volume is 2.4% smaller. In the measured cell, the relaxed fractional coordinates put every atom within 0.05 Å of its measured place.", "The measured Néel temperature is 27.4 K (quoted by Miller et al., arXiv:1206.1610, 2012)."], "notes_on_the_results": {"notes": ["Through its 8 O, Bi shares edges with 6 Cu, and corners with 6 Se. Through its 2 Br and 4 O, each Cu shares edges with 2 Bi and 4 Cu, and corners with 6 Cu (Cu–Br–Cu 103 to 166°) and 2 Se. Through its 3 O, Se shares corners with 3 Bi and 3 Cu.", "The strongest bonds, judged by their lengths, form layers, and the shortest contact between those is Bi–O at 2.77 Å.", "The formation energy is relative to rhombohedral Bi, fcc Cu, trigonal Se, solid Br₂ and O₂ molecules.", "The relaxed crystal is itself among the listed phases, one from the Materials Project, and the Materials Project or the COD lists a sample in its space group.", "The magnetic order is undecided, since the lowest states are too close to rank with confidence.", "The gap depends on the order: in r²SCAN+rVV10 and on the same k-points, another state, with opposed spins and no net moment, has a gap that is 0.09 eV wider.", "The band gap is indirect, from Γ to the zone-boundary point k = (0, 0, 0.5). Both edges of the gap belong to the minority spin. The least direct gap within one spin lies at Γ. Here k is in the reciprocal axes of the conventional cell."]}, "run_times": {"relaxation_and_ground_state": ["The learned potential PET-MAD, first guess at the structure, which DFT may not use (30 atoms): 16 s on 4 vCPUs (AMD EPYC).", "r²SCAN+rVV10 single point, 23 runs: from 9 s (30 atoms, 54 k-points, light settings) to 40 s (60 atoms, 24 k-points, spin-polarised, light settings) on 16 vCPUs (AMD EPYC), summing to 8.5 min.", "r²SCAN+rVV10 relaxation, 4 runs (spin-polarised): from 20 s (30 atoms, 90 k-points, 2 steps) to 40 s (60 atoms, 48 k-points, 2 steps) on 16 vCPUs (AMD EPYC), summing to 2.3 min.", "r²SCAN+rVV10 single point with band energies, 4 runs (30 atoms, spin-polarised): from 25 s (36 k-points, bands at 17 k-points) to 66 s (96 k-points, bands at 72 k-points) on 16 vCPUs (AMD EPYC), summing to 2.6 min.", "r²SCAN+rVV10+SOC single point with band energies (30 atoms, 36 k-points, bands at 17 k-points): 66 s on 16 vCPUs (AMD EPYC).", "Together these used 3.9 vCPU-hours."]}}